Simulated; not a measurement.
{"formula": "Na3VB6O13", "space_group": "P2_12_12_1", "property": "the gap in a hybrid made for molecules, with unscreened exchange at long range", "method": {"name": "a long-range corrected hybrid, starting from the crystal as relaxed in r²SCAN", "program": "dft", "settings": {"hybrid": "LC-wPBE"}, "run_in": "LC-ωPBE", "as_run": ["The DFT code calculated the crystal as relaxed in r²SCAN, with no atom moved, in LC-ωPBE, which has no exact exchange at short range and 100% at long range, on PBE."], "in_general": "CAM-B3LYP (Yanai et al., 2004) and LC-ωPBE (Vydrov and Scuseria, 2006) lack a crystal's screening. Spin–orbit coupling and zero-point motion are left out. Allowing for those, in our tests CAM-B3LYP's gaps were 1 to 3 eV too wide in semiconductors and main-group oxides, and LC-ωPBE's 4 to 5, reaching 5 and 7 with partly filled d shells. CAM-B3LYP was within about 1 eV in alkali halides and alkaline-earth fluorides. The DFT code gives the levels and the moments. Our own scripts find the band edges, taking levels between the k-mesh's points from a like hybrid of shorter range."}, "notes": ["The DFT code calculated the crystal as relaxed in r²SCAN, with no atom moved, in LC-ωPBE, which has no exact exchange at short range and 100% at long range, on PBE."], "values": {"band_gap_by_LC-ωPBE_in_eV": 10.91}, "structure": {"cell": {"a": 7.657, "b": 10.181, "c": 12.463}, "sites": [["Na", "4a", 0.1306, 0.0046, 0.0196], ["Na", "4a", 0.2326, 0.291, 0.2638], ["Na", "4a", 0.243, 0.7261, 0.2621], ["V", "4a", 0.0502, 0.989, 0.7466], ["B", "4a", 0.0327, 0.6299, 0.0778], ["B", "4a", 0.033, 0.3707, 0.0767], ["B", "4a", 0.094, 0.0014, 0.2741], ["B", "4a", 0.1972, 0.2739, 0.5056], ["B", "4a", 0.1997, 0.7261, 0.5047], ["B", "4a", 0.2258, 0.5015, 0.9424], ["O", "4a", 0.0259, 0.8439, 0.8027], ["O", "4a", 0.0293, 0.1174, 0.3111], ["O", "4a", 0.0436, 0.0992, 0.8432], ["O", "4a", 0.0353, 0.8846, 0.3138], ["O", "4a", 0.1066, 0.8395, 0.497], ["O", "4a", 0.1117, 0.5003, 0.0414], ["O", "4a", 0.1138, 0.1574, 0.4916], ["O", "4a", 0.122, 0.5169, 0.8442], ["O", "4a", 0.1561, 0.3856, 0.4484], ["O", "4a", 0.1663, 0.7285, 0.0761], ["O", "4a", 0.1696, 0.2737, 0.0794], ["O", "4a", 0.1746, 0.6207, 0.4372], ["O", "4a", 0.2243, 0.0013, 0.1978]], "relaxed_in": "r²SCAN", "starting_structure": "a measured one from the Crystallography Open Database"}, "notes_on_the_results": {"notes": ["Band gap (LC-ωPBE): 10.91 eV, direct, at Γ. r²SCAN's own gap is 3.85 eV, and direct."]}, "run_times": {"this_calculation": ["LC-ωPBE single point (92 atoms, 8 k-points): 14 min on 32 vCPUs (Intel Xeon).", "The DFT code, double-range-separated hybrid single point with band energies (92 atoms, 8 k-points, bands at 4 k-points): 7.3 min on 32 vCPUs (AMD EPYC).", "Together these used 11 vCPU-hours."]}}